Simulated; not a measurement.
{"formula": "WOBr4", "space_group": "I4/m", "property": "Bader charges", "method": {"name": "r²SCAN+rVV10, with Bader's analysis of the density", "program": "our DFT code", "known_error": "In our tests on over 100 crystals, our DFT code's and VASP's mean charges of an element differed by 0.01 e in the median, and by about 0.3 e at most, in perchlorates, where our DFT code's match a calculation with all the electrons."}, "notes": ["A Bader charge is not an oxidation state: in a salt it's usually smaller, and in an alloy it also counts how the atoms share the space.", "Our own script averages the atoms' charges, and gives any maximum of the density on a bond between two like atoms of a non-metal or metalloid to those atoms.", "The values leave out spin–orbit coupling.", "The remaining notes are on the crystal's structure and ground state.", "The gap of a halide in r²SCAN+rVV10 is typically 25 to 35% too narrow, by our tests.", "With spin–orbit coupling a gap in r²SCAN+rVV10 is usually too narrow, so it needn't be nearer the real one than the gap without."], "values": {"mean_charges_e": {"W": 2.45, "O": -1.07, "Br": -0.35}, "mean_basin_volumes_Å3": {"W": 11.2, "O": 12.9, "Br": 32.9}}, "structure": {"cell": {"a": 9.1, "c": 3.759}, "sites": [["W", "2a", 0, 0, 0], ["O", "2b", 0, 0, 0.5], ["Br", "8h", 0.0717, 0.2608, 0]], "relaxed_in": "r²SCAN+rVV10", "starting_structure": "a calculated one from the Alexandria database"}, "ground_state": {"method": "r²SCAN+rVV10", "program": "our DFT code", "energy_above_hull_meV_per_atom": 6, "magnetic_order": "none"}, "notes_on_the_results": {"notes": ["The remaining notes are on the crystal's structure and ground state.", "The crystal lies 6 meV per atom above another structure of this formula, one from the Materials Project in space group I4."]}, "run_times": {"this_property": ["Our DFT code, r²SCAN+rVV10 single point with Bader charges (6 atoms, 320 k-points): 20 s on 4 vCPUs (Intel Xeon)."]}}